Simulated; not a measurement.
{"formula": "Mn2Ti3Nb(PO4)6", "space_group": "R3", "property": "altermagnetism and spin splitting", "method": {"name": "r²SCAN+U (U = 1.7 eV on Mn and 1.4 eV on Ti)", "program": "dft", "known_error": "Its classing of a given order agreed with a second analysis for all 137 antiferromagnets in our tests, so it is as sure as the calculated order and structure."}, "notes": ["These values belong to the calculated collinear order, which may well not be the real one, and another order would have others.", "The remaining notes are on the crystal's structure and ground state.", "In our tests on oxides, the gap in r²SCAN with a U missed measured ones by 0.5 eV on average, and was about as often too wide as too narrow.", "r²SCAN+U can choose the wrong magnetic order, or give one to a crystal that really has none."], "caution": "The crystal's structure or ground state is in some doubt; see the notes after the results.", "structure": {"cell": {"a": 8.719, "c": 20.943}, "sites": [["Mn", "3a", 0, 0, 0.0045], ["Mn", "3a", 0, 0, 0.4995], ["Ti", "3a", 0, 0, 0.1444], ["Ti", "3a", 0, 0, 0.3555], ["Ti", "3a", 0, 0, 0.6414], ["Nb", "3a", 0, 0, 0.8546], ["P", "9b", -0.0012, 0.7037, 0.7467], ["P", "9b", 0.0001, 0.2935, 0.2494], ["O", "9b", -0.0105, 0.1927, 0.1893], ["O", "9b", 0.0066, 0.8158, 0.8066], ["O", "9b", -0.0054, 0.1979, 0.3104], ["O", "9b", 0.0242, 0.8343, 0.4232], ["O", "9b", 0.0129, 0.1801, 0.9197], ["O", "9b", 0.1387, 0.6714, 0.3544], ["O", "9b", 0.164, 0.6843, 0.744], ["O", "9b", 0.1636, 0.48, 0.2432]], "relaxed_in": "r²SCAN+U (U = 1.7 eV on Mn and 1.4 eV on Ti)", "starting_structure": "a calculated one from the Materials Project"}, "values": {"is_altermagnet": false, "largest_spin_moment_within_a_sphere_μB": 4.35}, "ground_state": {"method": "r²SCAN+U", "program": "dft", "energy_above_hull_meV_per_atom": 17, "magnetic_order": "antiferromagnetic", "kind_of_order_is_decided_in_this_method": false}, "notes_on_the_results": {"notes": ["In the calculated order, spins are opposed in all of the Mn1–Ti1 pairs at 2.93 Å and in all of the Mn2–Ti3 pairs at 2.97 Å. An element's sites are numbered as they come in the structure. The real crystal's pattern can be another.", "It isn't an altermagnet, since a translation takes one spin's atoms to the other's, which makes the two spins' bands the same at every k-point. None of the orders that were searched is one.", "The remaining notes are on the crystal's structure and ground state.", "The magnetic order is undecided, since the lowest states are too close to rank with confidence."]}}